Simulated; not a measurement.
{"formula": "Ag2Mn2AlS6", "space_group": "C2/m", "property": "magnetic ground state among collinear orders", "method": {"name": "r²SCAN", "program": "dft", "known_error": "On metals of V to Ni other than oxides and halides in our tests, it told rightly whether a magnet has a net moment or is an antiferromagnet in 82 of 96, made strong magnets' net moments 14% too large on average, and gave moments to 13 of 22 that have no magnetic order. Its competing phases and elements may have used one too. Put on one zero, their energies agreed within 0.13 meV per atom in nine of ten, but about one magnetic run in fifty ended in another state."}, "notes": ["The moments are spins alone, and a site's is that within a sphere whose radius is about 0.4 of its atom's shortest bond.", "A label such as S1 counts that element's sites, in the structure's order.", "The polarisation is averaged over about 0.1 eV.", "Without a U, r²SCAN can turn an insulating sulfide or selenide with moments into a metal, as r²SCAN did GaV₄S₈ in our tests, though most such metals had no gap in HSE06 either.", "r²SCAN can give a metal moments that are too large, or that the real one lacks, and can choose the wrong order."], "caution": "Some of these results are doubtful; see the notes after them.", "structure": {"cell": {"a": 6.091, "b": 10.4, "c": 7.816, "beta": 124.75}, "sites": [["Ag", "4g", 0, 0.3437, 0], ["Mn", "4h", 0, 0.3333, 0.5], ["Al", "2c", 0, 0, 0.5], ["S", "4i", 0.4818, 0, 0.7041], ["S", "8j", 0.0037, 0.168, 0.2898]], "relaxed_in": "r²SCAN", "starting_structure": "a calculated one from the Alexandria database"}, "values": {"magnetic_order": "ferromagnetic", "kind_of_order_is_decided_in_this_method": true, "net_moment_μB_per_formula_unit": 7.0, "magnetisation_T": 0.4, "site_moments_μB": {"Ag": -0.05, "Mn": 3.53, "S1": -0.1, "S2": -0.08}, "spin_polarisation_at_fermi_level_percent": 100, "whole_band_gap_of_the_insulating_spin_eV": 1.23, "list_of_orders": [{"order": "parallel spins", "energy_meV_per_magnetic_atom": 0}, {"order": "spins opposed in none of the Mn–Mn pairs at 3.47 Å, none at 3.50 Å and half at 6.63 Å", "energy_meV_per_magnetic_atom": 6.2}, {"order": "spins opposed in none of the Mn–Mn pairs at 3.47 Å, none at 3.50 Å and all at 6.63 Å", "energy_meV_per_magnetic_atom": 12.4}, {"order": "spins opposed in none of the Mn–Mn pairs at 3.47 Å, all at 3.50 Å and none at 6.63 Å", "energy_meV_per_magnetic_atom": 37}, {"order": "spins opposed in all of the Mn–Mn pairs at 3.47 Å, half at 3.50 Å and all at 6.63 Å", "energy_meV_per_magnetic_atom": 40}]}, "ground_state": {"method": "r²SCAN", "program": "dft", "energy_above_hull_meV_per_atom": 46}, "notes_on_the_results": {"notes": ["By their coarse meshes of k-points, the list's energies can be several meV off.", "The crystal's relaxation moved far from the starting structure.", "This is the lowest state found from 18 collinear starts. The list's distances and energies, per Mn, are from rougher runs with fewer k-points, on the structure relaxed from parallel spins. With the full k-points, and relaxed only where that promised a gain, the best other state of short period lies 13.5 meV per Mn higher. An order that turns over less often, as with two layers up and two down, lies closer to parallel spins, at +6.3 meV per Mn with the full k-points, but isn't counted as the best other state. The list leaves out further states, from +47 up.", "It is a half-metal, with its gap in the minority spin."]}}